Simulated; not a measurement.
{"formula": "BaRh2Zn2", "space_group": "I4/mmm", "property": "plasma frequency and Fermi velocity", "method": {"name": "r²SCAN", "program": "The DFT code and BoltzTraP2 26.3.1", "known_error": "In our tests on 28 metals, its plasma frequencies missed the measured ones by 13% in the median and were mostly too high, most of all in the magnets Fe and FeSn, at 1.7 and 2.6 times the measured."}, "notes": ["BoltzTraP2 interpolated the bands from 180 irreducible k-points. The sums over the Fermi surface are at 300 K, without spin–orbit coupling. The plasma frequency is Drude's, unscreened. All electrons are taken to have one mean free path λ, which isn't calculated. Correlations that make electrons heavier are left out."], "values": {"plasma_frequency_eV": 3.54, "rms_fermi_velocity_1e5_m_per_s": 5.34, "resistivity_times_mean_free_path_1e-16_ohm_m2": 22.0, "lowest_plasma_frequency_eV": 2.96, "highest_plasma_frequency_eV": 3.8, "resistivity_times_mean_free_path_along_best_axis_1e-16_ohm_m2": 19.8, "resistivity_times_mean_free_path_along_worst_axis_1e-16_ohm_m2": 28.4}, "structure": {"cell": {"a": 4.53, "c": 9.906}, "sites": [["Ba", "2a", 0, 0, 0], ["Rh", "4d", 0, 0.5, 0.25], ["Zn", "4e", 0, 0, 0.3545]], "relaxed_in": "r²SCAN", "starting_structure": "a calculated one from the Alexandria database"}, "ground_state": {"method": "r²SCAN", "program": "dft", "energy_above_hull_meV_per_atom": 99, "magnetic_order": "none"}, "notes_on_the_results": {"notes": ["The plasma frequency is 3.80 eV in the ab plane and 2.96 along c, with a root mean square of 3.54. On their own k-mesh, these sums have 0.34 states per eV and atom at the Fermi level.", "The resistivity times λ is 19.8 × 10⁻¹⁶ Ω m² in the ab plane and 28.4 along c, with a harmonic mean of 22.0."]}, "run_times": {"this_property": ["r²SCAN single point with band energies, 3 runs (5 atoms, 432 k-points): from 10 s (bands at 84 k-points) to 21 s (bands at 320 k-points) on 4 vCPUs (Intel Xeon), summing to 44 s.", "BoltzTraP2, band interpolation and Boltzmann transport, 2 runs (5 atoms, 4 bands): 5 s (180 irreducible k-points) and 7 s (84 irreducible k-points) on 4 vCPUs (AMD EPYC).", "Together these used 3.7 vCPU-minutes."]}}